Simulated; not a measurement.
{"material": "amorphous Zn₄₆Ga₃₄Hf₂₀ oxide", "family": "amorphous oxide semiconductors", "design": {"base": "Zn", "second": "Ga", "second_percent": 34, "third": "Hf", "third_percent": 20, "fourth": null, "fourth_percent": 0}, "nominal_atomic_percent": {"Ga": 14.35, "Hf": 8.44, "O": 57.81, "Zn": 19.41}, "method": "One cell of this glass, which learned potentials quenched from the melt and DFT then relaxed. One cell's values scatter about the glass's. Springs kept the hot anions from pairing. So fast a quench leaves more disorder than a real glass has, and the composition may really crystallise or unmix. VASP then calculated the cells in r²SCAN+rVV10 at one k-point, without spin. A cell counts as relaxed if no force is over 0.15 eV/Å. A learned potential proposes how the ions follow a strain or a field, and directions in which it slides are pinned. That can leave one cell's modulus a fifth too high. The moduli are Voigt's averages, an upper bound. Neighbours are counted within 1.32 times the cation's usual distance to its three nearest anions, and their means are over the cations. The mean bond length averages each kind of bond's median. The formation energy is from the elements' crystals and molecules, whose runs had their own cutoff and k-meshes, with no correction. The electrons' responses are plain r²SCAN's. The spectrum is of independent electrons on a finer mesh, with the empty bands raised by HSE06's shift. Tauc's line is fitted where α is 30,000 to 200,000 per cm, and no gap is given where it ends well below the cells' lowest transitions. The index is at 633 nm, from ε∞ in a finite field, with that spectrum's dispersion.", "check_against_measurements": {"summary": "Against measurements on dense films and bulk glasses of oxides and oxynitrides, this method's mean error, and its root-mean-square error in a change, were: density 1% low and 5% (45 cases); Young's modulus 18% low and 21% (29 cases); index 1% high and 3% (34 cases); dielectric constant κ 3% low and 37% (76 cases); Tauc gap 13% low and 23% (31 cases, and 1 with no value). Over amorphous materials of all sorts, they were 1% high and 2% for 50 bond lengths, and 1% high and 13% for 53 coordination numbers. No formation energy or thermal conductivity was compared.", "properties": {"density": {"bar": "met", "least_change_taken_as_resolved": "12%"}, "Young's modulus": {"bar": "missed, with an error in a change of 21% (23% among films), against a bar of 11% and 64% for predicting no change", "least_change_taken_as_resolved": "26%"}, "refractive index": {"bar": "missed, with an error in a change of 4.1% among films, against a bar of 3.5% and 19% for predicting no change", "least_change_taken_as_resolved": "7%"}, "dielectric constant κ": {"bar": "missed, with an error in a change of 37% (45% among films), against a bar of 15% and 90% for predicting no change", "least_change_taken_as_resolved": "57%"}, "mean bond length": {"bar": "missed, with an error in a change of 2.7% among films, against a bar of 2% and 22% for predicting no change", "least_change_taken_as_resolved": "4%"}, "mean coordination number": {"bar": "missed, with an error in a change of 13% (15% among films), against a bar of 10% and 69% for predicting no change", "least_change_taken_as_resolved": "17%"}}}, "atoms_in_the_cell": {"Ga": 14, "Hf": 8, "O": 56, "Zn": 19}, "density_g_per_cm3": 6.183, "youngs_modulus_gpa": 92.951, "mean_coordination": 4.585, "mean_bond_length_angstrom": 1.967, "formation_energy_ev_per_atom": -2.226, "static_dielectric_constant": 12.449, "refractive_index": 1.938, "bulk_modulus_gpa": 82.563, "shear_modulus_gpa": 35.414, "electronic_dielectric_constant": 3.641, "hse06_gap_between_levels_at_gamma_ev": 3.646, "failures": [], "structure_from_the_learned_potential": {"cubic_cell_side_angstrom": 10.734, "positions_angstrom": {"Ga": [[10.533, 2.257, 3.182], [6.343, 7.94, 5.529], [7.71, 2.533, 2.951], [6.734, 6.554, 8.11], [4.753, 2.004, 8.176], [0.534, 10.209, 3.506], [6.932, 3.342, 0.001], [1.703, 0.913, 1.204], [4.708, 7.108, 2.576], [3.59, 2.944, 10.502], [0.318, 6.801, 7.857], [7.037, 10.457, 3.967], [2.056, 8.542, 1.516], [10.571, 0.717, 8.91]], "Hf": [[2.492, 9.88, 9.064], [1.237, 5.663, 10.464], [3.608, 9.569, 4.354], [2.739, 4.02, 2.706], [8.796, 6.256, 0.115], [8.406, 4.911, 5.293], [3.546, 7.223, 7.421], [5.71, 9.812, 8.576]], "O": [[9.872, 3.506, 4.561], [1.727, 3.291, 6.345], [0.311, 8.318, 2.049], [10.312, 5.425, 6.773], [4.04, 8.579, 9.126], [2.505, 7.12, 0.342], [3.969, 0.282, 8.438], [2.335, 10.265, 2.858], [6.353, 2.584, 1.666], [1.959, 5.804, 8.456], [10.438, 5.569, 1.14], [2.737, 8.287, 5.682], [5.284, 8.024, 4.052], [7.316, 4.988, 0.826], [7.688, 9.117, 5.068], [3.52, 5.836, 5.966], [1.777, 8.244, 8.036], [3.648, 3.05, 4.082], [4.917, 2.744, 6.537], [9.242, 2.714, 1.949], [5.167, 8.467, 6.842], [4.988, 6.193, 8.595], [7.239, 4.142, 3.863], [5.377, 2.93, 9.831], [9.783, 10.038, 9.768], [2.919, 0.292, 5.489], [0.109, 4.103, 9.502], [9.311, 6.416, 4.247], [2.67, 4.339, 0.578], [5.269, 10.73, 4.409], [10.658, 0.301, 1.978], [0.171, 1.059, 4.595], [0.718, 1.539, 10.341], [5.524, 7.477, 1.024], [7.117, 6.383, 6.241], [4.42, 5.3, 2.64], [6.854, 10.452, 2.169], [8.367, 2.799, 9.775], [3.551, 1.581, 1.012], [8.063, 5.698, 9.028], [5.889, 10.27, 10.467], [1.363, 2.568, 2.28], [1.206, 0.116, 7.74], [7.174, 8.33, 8.602], [3.047, 7.852, 2.953], [3.062, 2.749, 8.793], [1.479, 5.309, 3.692], [0.243, 8.961, 4.739], [10.439, 6.89, 9.636], [9.594, 1.4, 7.54], [10.001, 8.187, 7.115], [2.069, 9.951, 0.27], [7.951, 1.317, 4.306], [8.462, 8.062, 0.736], [8.181, 3.591, 6.811], [6.37, 0.854, 7.916]], "Zn": [[9.294, 4.32, 8.27], [5.446, 0.805, 1.168], [4.463, 1.574, 5.096], [1.584, 3.783, 8.203], [0.621, 4.514, 5.364], [2.494, 6.723, 4.554], [9.339, 8.08, 5.254], [6.166, 4.676, 2.356], [0.983, 9.287, 6.465], [1.522, 1.397, 6.106], [9.018, 8.753, 8.656], [9.905, 9.496, 0.885], [7.812, 2.02, 8.026], [9.279, 1.84, 5.696], [10.047, 2.797, 0.147], [10.574, 6.584, 2.836], [6.771, 8.988, 0.915], [3.631, 3.977, 5.935], [4.37, 7.019, 10.318]]}}, "structure_relaxed_by_dft": {"cubic_cell_side_angstrom": 10.685, "positions_angstrom": {"Ga": [[10.456, 2.137, 3.185], [6.322, 7.909, 5.503], [7.678, 2.525, 2.947], [6.697, 6.477, 8.074], [4.734, 1.993, 8.091], [0.504, 10.06, 3.501], [6.892, 3.332, 0.011], [1.742, 0.891, 1.285], [4.658, 7.114, 2.566], [3.566, 2.881, 10.44], [0.298, 6.77, 7.807], [7.083, 10.391, 3.89], [2.003, 8.463, 1.468], [10.549, 0.738, 8.91]], "Hf": [[2.481, 9.838, 9.032], [1.218, 5.594, 10.392], [3.62, 9.608, 4.312], [2.682, 4.045, 2.69], [8.738, 6.192, 0.127], [8.351, 4.854, 5.275], [3.5, 7.191, 7.376], [5.685, 9.744, 8.528]], "O": [[9.817, 3.448, 4.558], [1.744, 3.284, 6.261], [0.27, 8.333, 2.072], [10.249, 5.4, 6.713], [4.009, 8.526, 9.088], [2.474, 7.043, 0.338], [3.955, 0.276, 8.41], [2.297, 10.317, 2.879], [6.3, 2.566, 1.678], [1.954, 5.772, 8.404], [10.395, 5.519, 1.129], [2.769, 8.346, 5.683], [5.271, 8.048, 4.018], [7.239, 4.981, 0.847], [7.679, 9.085, 5.059], [3.45, 5.854, 5.887], [1.743, 8.199, 8.005], [3.675, 3.096, 4.022], [4.95, 2.793, 6.478], [9.206, 2.744, 1.949], [5.159, 8.444, 6.817], [4.935, 6.132, 8.526], [7.16, 4.105, 3.864], [5.356, 2.909, 9.764], [9.721, 10.025, 9.757], [3.058, 0.375, 5.5], [0.122, 4.06, 9.436], [9.208, 6.361, 4.2], [2.63, 4.284, 0.569], [5.285, 0.08, 4.146], [10.54, 0.329, 2.045], [0.172, 0.952, 4.643], [0.766, 1.53, 10.354], [5.467, 7.465, 1.005], [7.084, 6.339, 6.205], [4.345, 5.315, 2.588], [7.075, 10.411, 2.078], [8.339, 2.768, 9.764], [3.569, 1.536, 1.015], [8.016, 5.609, 9.0], [5.861, 10.233, 10.42], [1.363, 2.536, 2.337], [1.207, 0.118, 7.703], [7.128, 8.241, 8.621], [3.007, 7.89, 2.937], [3.038, 2.708, 8.72], [1.436, 5.355, 3.657], [0.304, 8.757, 4.721], [10.357, 6.855, 9.585], [9.603, 1.512, 7.565], [9.915, 8.172, 7.106], [2.055, 9.894, 0.286], [7.964, 1.303, 4.3], [8.432, 8.001, 0.74], [8.083, 3.57, 6.797], [6.345, 0.82, 7.828]], "Zn": [[9.255, 4.239, 8.224], [5.482, 0.79, 1.18], [4.574, 1.641, 4.994], [1.594, 3.766, 8.111], [0.618, 4.496, 5.304], [2.368, 6.825, 4.543], [9.284, 7.991, 5.254], [6.072, 4.63, 2.375], [0.923, 9.26, 6.459], [1.572, 1.385, 6.06], [8.986, 8.653, 8.72], [9.732, 9.54, 0.943], [7.76, 2.002, 8.014], [9.262, 1.798, 5.71], [10.023, 2.779, 0.178], [10.502, 6.553, 2.82], [6.74, 8.926, 0.877], [3.642, 4.002, 5.858], [4.347, 6.936, 10.253]]}}, "run_times": ["melt and quench on the learned potential PET-MAD-S 1.6 (with VASP's single points, to correct its pressure), 6 runs (97 to 100 atoms): 1,987 to 3,114 s each on 16 vCPUs (AMD EPYC, Intel Xeon).", "r²SCAN+rVV10 relaxation in VASP, 6 runs (97 to 100 atoms): 851 to 3,587 s each on 16 vCPUs (AMD EPYC, Intel Xeon).", "r²SCAN response to a field in VASP, 4 runs (97 to 100 atoms): 908 to 1,948 s each on 16 vCPUs (AMD EPYC, Intel Xeon).", "r²SCAN+rVV10 force constants in VASP, 4 runs (97 to 100 atoms): 1,369 to 1,708 s each on 16 vCPUs (AMD EPYC, Intel Xeon).", "r²SCAN+rVV10 elastic constants in VASP, 6 runs (97 to 100 atoms): 2,129 to 3,684 s each on 16 vCPUs (AMD EPYC, Intel Xeon).", "HSE06 levels in VASP, 4 runs (97 to 100 atoms): 339 to 567 s each on 16 vCPUs (AMD EPYC).", "r²SCAN optical spectrum in VASP, 4 runs (97 to 100 atoms): 1,439 to 3,209 s each on 16 vCPUs (AMD EPYC, Intel Xeon)."]}